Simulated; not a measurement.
{"formula": "Mo4Fe2Si5", "space_group": "Ibam", "property": "orbital make-up of the electronic states", "method": {"name": "r²SCAN, with Löwdin's projections of the states", "program": "our DFT code", "known_error": "In our tests on 61 crystals, our DFT code and VASP agreed within 0.05 eV on a centre and 1 point on a share nine times in ten, but another choice of orbitals often changes a share by 10 to 60% of itself, and typically moves a centre by 0.1 eV, or by 0.3 for an early metal's d and 0.7 for a metal's p."}, "notes": ["Our DFT code projects the states on free atoms' orbitals, made orthogonal by Löwdin's method, and our own script averages over energy, so counts and shares are approximate.", "A shell's centre is the mean energy of the middle 80% of its filled states, over all its element's atoms, and its marks are the means around their 10% and 90% points. Its count includes its share of the bonds, so a formally empty shell has one too.", "Energies are from the Fermi level, and states are counted down to −12 eV, or −17 for Mo 4d and Si 3p. A shell may have gaps between its marks, so its centre is a mean and needn't be a level. Weight in a distant band can pull a mark far out, and the centre too.", "Densities of states are of both spins, and are converged to about 5%, except beside narrow peaks and in dips. Those at the Fermi level are averaged over about 0.1 eV, so beside a steep edge they take in its tail.", "The rest of the states lies in shells that aren't named, such as most elements' outer s, or in no orbital, as between the atoms. Most metals' empty p shells aren't projected on, so their neighbours' counts and shares take in part of that weight.", "The remaining notes are on the crystal's structure and ground state.", "r²SCAN puts the magnetic metals Cr, Fe and Co too low in energy beside many of their compounds, so one that has been made can seem unstable, most of all where that element is among its competing phases.", "r²SCAN can give a metal moments that are too large, or that the real one lacks, and can choose the wrong order."], "structure": {"cell": {"a": 7.664, "b": 15.649, "c": 4.837}, "sites": [["Mo", "8j", 0.1196, 0.1431, 0], ["Mo", "8j", 0.2453, 0.4371, 0], ["Fe", "8g", 0, 0.306, 0.25], ["Si", "4a", 0, 0, 0.25], ["Si", "8j", 0.0822, 0.5691, 0], ["Si", "8j", 0.2017, 0.7833, 0]], "relaxed_in": "r²SCAN", "starting_structure": "a calculated one from the Alexandria database"}, "values": {"filled_shells": {"Mo 4d": {"electrons_per_atom": 5.5, "centre_eV": -2.93, "lower_mark_eV": -6.7, "upper_mark_eV": -0.5}, "Fe 3d": {"electrons_per_atom": 6.9, "centre_eV": -2.95, "lower_mark_eV": -5.2, "upper_mark_eV": -0.8}, "Si 3p": {"electrons_per_atom": 2.8, "centre_eV": -4.6, "lower_mark_eV": -8.4, "upper_mark_eV": -2.0}}, "states_at_the_fermi_level_per_eV_per_atom": 0.67, "mean_states_per_eV_per_atom_in_ranges_from_the_fermi_level": {"−1.5 to 0 eV": 0.58, "−0.3 to 0 eV": 0.63, "0 to 0.3 eV": 0.54, "0 to 1.5 eV": 0.64}, "shares_at_the_fermi_level_percent": {"Mo 4d": 63, "Fe 3d": 25, "Si 3p": 6, "the rest": 5}, "states_at_the_fermi_level_per_eV_per_atom_of_its_element": {"Mo 4d": 1.16, "Fe 3d": 0.92, "Si 3p": 0.092}}, "ground_state": {"method": "r²SCAN", "program": "our DFT code", "energy_above_hull_meV_per_atom": 58, "magnetic_order": "antiferromagnetic"}, "notes_on_the_results": {"notes": ["Within 1.5 eV of the Fermi level the density of states, per eV and atom and averaged over about 0.1 eV, is highest (0.98) at +1.30 eV. Within 1.5 eV of the Fermi level it is lowest (0.39) at +1.00 eV."]}, "run_times": {"this_property": ["Our DFT code, r²SCAN single point with density of states (44 atoms, 120 k-points, 630-point k-mesh for the density of states, spin-polarised): 3.6 min on 16 vCPUs (AMD EPYC)."]}}